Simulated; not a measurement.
{"formula": "Mg4RhIrGe2", "space_group": "P-6m2", "property": "surface energy and work function", "of": {"face": "(1 0 -1 0)", "terminations": ["Mg2Rh, with Mg2Ir at 1.23 Å beneath it as cut", "2 Ge, with Mg2Ir at 1.23 Å beneath it as cut"]}, "method": {"name": "r²SCAN on a slab", "program": "dft", "known_error": "In our r²SCAN tests, work functions were 0.2 eV too low on average and up to 0.7 (37 faces of 16 crystals), and five elements' mean surface energies within 21% of measurement; compounds' are untested."}, "notes": ["The surface stress is rough: in our test on one face of a metal, it went from 0.8 to 1.9 N/m with the mesh and the thickness.", "The cut breaks 16.0 Mg–Ge (2.86 to 2.87 Å), 5.3 Mg–Ir (2.86 Å), 5.3 Mg–Mg (2.86 Å), 5.3 Mg–Rh (2.87 Å), 5.3 Rh–Ge (2.47 Å) and 2.7 Ir–Ge (2.47 Å) bonds per nm², for the two new faces together.", "The slab's two sides differ, so its energy and stress are their means, and any pair of numbers is in the order of the terminations.", "The slab is bare and stoichiometric. A learned potential (PET-OMat) chose its cut and starting positions, from which r²SCAN relaxed it, with its middle held. A reconstruction may have been missed, and no other thickness was tried.", "The values leave out spin–orbit coupling."], "structure": {"cell": {"a": 4.271, "c": 8.757}, "sites": [["Mg", "2g", 0, 0, 0.3335], ["Mg", "2h", "1/3", "2/3", 0.1679], ["Rh", "1a", 0, 0, 0], ["Ir", "1d", "1/3", "2/3", 0.5], ["Ge", "1e", "2/3", "1/3", 0], ["Ge", "1f", "2/3", "1/3", 0.5]], "relaxed_in": "r²SCAN", "starting_structure": "a calculated one from the Open Quantum Materials Database", "slab": {"atoms": 24, "thickness_A": 11.1, "surface_cell": {"a": 4.27, "b": 8.76, "gamma": 90.0}}}, "values": {"mean_surface_energy_J_per_m2": 1.43, "work_function_eV": [3.6, 4.44], "mean_tensile_surface_stress_averaged_over_directions_N_per_m": 1.4, "outer_atoms_move_out_from_slab_middle_A": [{"Mg": 0.01, "Rh": -0.23}, {"Ge": {"least": -0.26, "greatest": -0.1}}]}, "ground_state": {"method": "r²SCAN", "program": "dft", "energy_above_hull_meV_per_atom": 1, "magnetic_order": "none"}, "notes_on_the_results": {"notes": ["Another cut of this face gives 1.28 J/m², as the mean of its two sides."]}, "run_times": {"this_property": ["The learned potential PET-OMat, first guess at the structure, which DFT may not use (8 atoms): 8 s on 4 vCPUs (AMD EPYC).", "The learned potential PET-OMat, screening and relaxations of candidate slabs, 3 runs (at most 112 atoms): from 44 s (1 face) to 6.3 min (13 faces) on 16 vCPUs (AMD EPYC), summing to 8.1 min.", "r²SCAN relaxation in a fixed cell, 5 runs (cell with vacuum): from 20 s (16 atoms, 81 k-points, 4 steps) to 3.0 min (48 atoms, 20 k-points, 6 steps) on 16 vCPUs, summing to 5.6 min.", "r²SCAN single point, 6 runs: from 8 s (16 atoms, 169 k-points, cell with vacuum) to 84 s (48 atoms, 42 k-points, cell with vacuum) on 16 vCPUs, summing to 4.6 min.", "r²SCAN single point, 3 runs (8 atoms): from 42 s (1,352 k-points) to 4.2 min (1,560 k-points) on 4 vCPUs (Intel Xeon), summing to 7.2 min.", "Together these used 5.4 vCPU-hours.", "These runs were for 5 cuts of its faces together."]}}